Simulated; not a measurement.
{"material": "amorphous Al₀.₅Ca₀.₅O₀.₇₆N₀.₃₃ on 4H-SiC", "family": "amorphous insulators on GaN and silicon carbide", "design": {"channel": "4H-SiC", "host": "Al", "guest": "Ca", "share": 0.5, "nitrogen": 0.3}, "what": "one periodic stack of amorphous Al₀.₅Ca₀.₅O₀.₇₆N₀.₃₃ and 4H-SiC(0001), with two interfaces", "formula": "Al28Ca28C120H24N22O49Si120", "method": "Quenched from the melt with the learned potential PET-MAD, and partly relaxed in r²SCAN with the channel's inner planes held. The barriers use this stack's line-up, HSE06 edges for the channel, and dielectric-dependent PBE0 edges for the vibrating glass. The channel is two mirrored halves, whose backs are capped with hydrogen and face each other across a gap.", "check_against_measurements": {"summary": "Barriers for holes were compared with 18 photoemission values from three groups, mostly of simple oxides on GaN. A change of insulator within one group's values was 0.63 eV off, against 1.03 eV for predicting no change, but among the metal oxides alone it was hardly better than predicting no change. Barriers for electrons failed the same check (1.6 eV off, no better than no change), and oxynitrides, the interface's own dipole and the other properties are unchecked.", "properties": {"barrier for holes": {"bar": "missed, with an error in a change of 0.63 eV, where 0.5 was allowed and predicting no change gives 1.03", "least_change_taken_as_resolved": "0.65 eV"}}, "failed": {"barrier for electrons": "an error in a change of 1.63 eV, against a bar of 0.50 and 1.60 for predicting no change"}}, "known_limit": "Against 12 measured cases on GaN and SiC, ten of this method's conduction edges were within about 0.8 eV, as often high as low. MgO's was about 3 eV too low, and that of an oxide of Al and Ti 1.5 eV too high. So a change in the barrier for electrons between insulators was no better than predicting none.", "caveats": ["By our own rule, a cell is partly crystallised if its cations' strongest Bragg peak is over half a perfect crystal's. Glassy ones have 0.15 to 0.4 of it, and some lie between.", "The hybrid's gaps of these glasses can miss those of real films by about 2 eV either way. Silica's is 9.9 eV against a measured 8.9 (Afanas'ev and Stesmans, 2000), and MgO's barriers on GaN are 2.3 eV for holes and 0.1 for electrons, against a measured 1.2 and 2.8 (Supardan and colleagues, 2019)."], "against_photoemission": "This very pair wasn't compared. In the check's Al₂O₃ on 4H-SiC, the insulator's conduction edge over the channel's valence edge is 0.82 eV below one group's measured value, and the barrier for holes is 0.71 eV above one group's measured value. In the check's Al₂Hf₂O₇ on 4H-SiC, the insulator's conduction edge over the channel's valence edge is 0.24 eV below one group's measured value, and the barrier for holes is 1.01 eV above one group's measured value. Nitrogen moves the valence edge, and this design may miss by another amount.", "quench_ps": 13.8, "partly_crystallised": false, "strongest_bragg_peak_of_the_cations": 0.228, "barriers_ev": {"electrons": -0.755, "holes": 1.977}, "r2scan_gap_at_one_k_point_ev": 1.062, "largest_force_left_ev_angstrom": 0.038, "structure_from_learned_potential": {"lattice_angstrom": [[9.228, 5.328, 0.0], [-9.228, 5.328, 0.0], [0.0, 0.0, 48.42]], "sites_fractional": [["Si", 0.0024, 0.507, 0.5636], ["Si", 0.1663, 0.8398, 0.5671], ["Si", 0.0017, 0.0068, 0.5677], ["Si", 0.1716, 0.3382, 0.5653], ["Si", 0.3389, 0.6729, 0.5656], ["Si", 0.3351, 0.1795, 0.5696], ["Si", 0.5048, 0.5082, 0.5661], ["Si", 0.6728, 0.8407, 0.5642], ["Si", 0.5017, 0.0037, 0.5646], ["Si", 0.6649, 0.3339, 0.5675], ["Si", 0.8345, 0.6684, 0.5683], ["Si", 0.8382, 0.1757, 0.5655], ["C", 0.1716, 0.6747, 0.5534], ["C", 0.3343, 0.0074, 0.5548], ["C", 0.1687, 0.1704, 0.5531], ["C", 0.3381, 0.5067, 0.5527], ["C", 0.5031, 0.8376, 0.552], ["C", 0.5026, 0.3396, 0.5537], ["C", 0.671, 0.6719, 0.5533], ["C", 0.8368, 0.0082, 0.5528], ["C", 0.6686, 0.1705, 0.5531], ["C", 0.8319, 0.5016, 0.5534], ["C", 0.0, 0.8363, 0.5536], ["C", 0.0038, 0.3396, 0.5521], ["Si", 0.1677, 0.6685, 0.514], ["Si", 0.3326, 0.0018, 0.5149], ["Si", 0.1673, 0.1668, 0.5146], ["Si", 0.3343, 0.5009, 0.5139], ["Si", 0.5003, 0.8337, 0.5134], ["Si", 0.5, 0.3341, 0.5147], ["Si", 0.6677, 0.6671, 0.5142], ["Si", 0.8344, 0.0017, 0.514], ["Si", 0.6671, 0.1675, 0.514], ["Si", 0.8323, 0.5002, 0.5143], ["Si", 0.9999, 0.8338, 0.5147], ["Si", 0.0005, 0.3337, 0.5136], ["C", 0.1667, 0.5, 0.5011], ["C", 0.3333, 0.8333, 0.5011], ["C", 0.1667, 1.0, 0.5011], ["C", 0.3333, 0.3333, 0.5011], ["C", 0.5, 0.6667, 0.5011], ["C", 0.5, 0.1667, 0.5011], ["C", 0.6667, 0.5, 0.5011], ["C", 0.8333, 0.8333, 0.5011], ["C", 0.6667, 1.0, 0.5011], ["C", 0.8333, 0.3333, 0.5011], ["C", 0.0, 0.6667, 0.5011], ["C", 0.0, 0.1667, 0.5011], ["Si", 0.1667, 0.5, 0.462], ["Si", 0.3333, 0.8333, 0.462], ["Si", 0.1667, 1.0, 0.462], ["Si", 0.3333, 0.3333, 0.462], ["Si", 0.5, 0.6667, 0.462], ["Si", 0.5, 0.1667, 0.462], ["Si", 0.6667, 0.5, 0.462], ["Si", 0.8333, 0.8333, 0.462], ["Si", 0.6667, 1.0, 0.462], ["Si", 0.8333, 0.3333, 0.462], ["Si", 0.0, 0.6667, 0.462], ["Si", 0.0, 0.1667, 0.462], ["C", 0.1667, 0.6667, 0.4489], ["C", 0.3333, 0.0, 0.4489], ["C", 0.1667, 0.1667, 0.4489], ["C", 0.3333, 0.5, 0.4489], ["C", 0.5, 0.8333, 0.4489], ["C", 0.5, 0.3333, 0.4489], ["C", 0.6667, 0.6667, 0.4489], ["C", 0.8333, 0.0, 0.4489], ["C", 0.6667, 0.1667, 0.4489], ["C", 0.8333, 0.5, 0.4489], ["C", 0.0, 0.8333, 0.4489], ["C", 0.0, 0.3333, 0.4489], ["Si", 0.1667, 0.6667, 0.41], ["Si", 0.3333, 0.0, 0.41], ["Si", 0.1667, 0.1667, 0.41], ["Si", 0.3333, 0.5, 0.41], ["Si", 0.5, 0.8333, 0.41], ["Si", 0.5, 0.3333, 0.41], ["Si", 0.6667, 0.6667, 0.41], ["Si", 0.8333, 0.0, 0.41], ["Si", 0.6667, 0.1667, 0.41], ["Si", 0.8333, 0.5, 0.41], ["Si", 0.0, 0.8333, 0.41], ["Si", 0.0, 0.3333, 0.41], ["C", 1.0, 0.5, 0.3971], ["C", 0.1667, 0.8333, 0.3971], ["C", 0.0, 0.0, 0.3971], ["C", 0.1667, 0.3333, 0.3971], ["C", 0.3333, 0.6667, 0.3971], ["C", 0.3333, 0.1667, 0.3971], ["C", 0.5, 0.5, 0.3971], ["C", 0.6667, 0.8333, 0.3971], ["C", 0.5, 1.0, 0.3971], ["C", 0.6667, 0.3333, 0.3971], ["C", 0.8333, 0.6667, 0.3971], ["C", 0.8333, 0.1667, 0.3971], ["Si", 1.0, 0.5, 0.358], ["Si", 0.1667, 0.8333, 0.358], ["Si", 0.0, 0.0, 0.358], ["Si", 0.1667, 0.3333, 0.358], ["Si", 0.3333, 0.6667, 0.358], ["Si", 0.3333, 0.1667, 0.358], ["Si", 0.5, 0.5, 0.358], ["Si", 0.6667, 0.8333, 0.358], ["Si", 0.5, 1.0, 0.358], ["Si", 0.6667, 0.3333, 0.358], ["Si", 0.8333, 0.6667, 0.358], ["Si", 0.8333, 0.1667, 0.358], ["C", 0.1667, 0.6667, 0.3449], ["C", 0.3333, 0.0, 0.3449], ["C", 0.1667, 0.1667, 0.3449], ["C", 0.3333, 0.5, 0.3449], ["C", 0.5, 0.8333, 0.3449], ["C", 0.5, 0.3333, 0.3449], ["C", 0.6667, 0.6667, 0.3449], ["C", 0.8333, 0.0, 0.3449], ["C", 0.6667, 0.1667, 0.3449], ["C", 0.8333, 0.5, 0.3449], ["C", 0.0, 0.8333, 0.3449], ["C", 0.0, 0.3333, 0.3449], ["H", 0.1667, 0.6667, 0.3228], ["H", 0.3333, 0.0, 0.3228], ["H", 0.1667, 0.1667, 0.3228], ["H", 0.3333, 0.5, 0.3228], ["H", 0.5, 0.8333, 0.3228], ["H", 0.5, 0.3333, 0.3228], ["H", 0.6667, 0.6667, 0.3228], ["H", 0.8333, 0.0, 0.3228], ["H", 0.6667, 0.1667, 0.3228], ["H", 0.8333, 0.5, 0.3228], ["H", 0.0, 0.8333, 0.3228], ["H", 0.0, 0.3333, 0.3228], ["Si", 0.0002, 0.499, 1.0], ["Si", 0.1692, 0.8361, 0.9998], ["Si", 0.9997, 0.0013, 0.0007], ["Si", 0.1674, 0.3352, 0.001], ["Si", 0.3342, 0.6685, 0.0016], ["Si", 0.3331, 0.1662, 0.9981], ["Si", 0.4997, 0.4985, 0.0026], ["Si", 0.665, 0.8251, 0.9982], ["Si", 0.5047, 0.0038, 0.9968], ["Si", 0.6681, 0.3395, 0.999], ["Si", 0.8369, 0.6703, 0.9991], ["Si", 0.8296, 0.1657, 0.9985], ["C", 0.1666, 0.6671, 0.013], ["C", 0.3363, 0.0015, 0.012], ["C", 0.1677, 0.1678, 0.0128], ["C", 0.3334, 0.502, 0.0144], ["C", 0.5022, 0.835, 0.0117], ["C", 0.4985, 0.331, 0.0129], ["C", 0.669, 0.6652, 0.0134], ["C", 0.83, 0.9979, 0.0118], ["C", 0.6666, 0.1696, 0.0123], ["C", 0.8361, 0.5035, 0.0128], ["C", 0.002, 0.8357, 0.0132], ["C", 0.9983, 0.332, 0.013], ["Si", 0.1664, 0.6668, 0.0521], ["Si", 0.3345, 0.0008, 0.0512], ["Si", 0.1671, 0.1666, 0.0518], ["Si", 0.3331, 0.5004, 0.0527], ["Si", 0.5009, 0.8344, 0.0513], ["Si", 0.4997, 0.3319, 0.0518], ["Si", 0.6677, 0.6669, 0.0521], ["Si", 0.8322, 0.9996, 0.0513], ["Si", 0.6664, 0.1671, 0.0512], ["Si", 0.8337, 0.5004, 0.0517], ["Si", 0.0003, 0.8336, 0.0519], ["Si", 0.9989, 0.3328, 0.0518], ["C", 0.1667, 0.5, 0.0649], ["C", 0.3333, 0.8333, 0.0649], ["C", 0.1667, 1.0, 0.0649], ["C", 0.3333, 0.3333, 0.0649], ["C", 0.5, 0.6667, 0.0649], ["C", 0.5, 0.1667, 0.0649], ["C", 0.6667, 0.5, 0.0649], ["C", 0.8333, 0.8333, 0.0649], ["C", 0.6667, 1.0, 0.0649], ["C", 0.8333, 0.3333, 0.0649], ["C", 0.0, 0.6667, 0.0649], ["C", 0.0, 0.1667, 0.0649], ["Si", 0.1667, 0.5, 0.104], ["Si", 0.3333, 0.8333, 0.104], ["Si", 0.1667, 1.0, 0.104], ["Si", 0.3333, 0.3333, 0.104], ["Si", 0.5, 0.6667, 0.104], ["Si", 0.5, 0.1667, 0.104], ["Si", 0.6667, 0.5, 0.104], ["Si", 0.8333, 0.8333, 0.104], ["Si", 0.6667, 1.0, 0.104], ["Si", 0.8333, 0.3333, 0.104], ["Si", 0.0, 0.6667, 0.104], ["Si", 0.0, 0.1667, 0.104], ["C", 0.1667, 0.6667, 0.117], ["C", 0.3333, 0.0, 0.117], ["C", 0.1667, 0.1667, 0.117], ["C", 0.3333, 0.5, 0.117], ["C", 0.5, 0.8333, 0.117], ["C", 0.5, 0.3333, 0.117], ["C", 0.6667, 0.6667, 0.117], ["C", 0.8333, 0.0, 0.117], ["C", 0.6667, 0.1667, 0.117], ["C", 0.8333, 0.5, 0.117], ["C", 0.0, 0.8333, 0.117], ["C", 0.0, 0.3333, 0.117], ["Si", 0.1667, 0.6667, 0.156], ["Si", 0.3333, 0.0, 0.156], ["Si", 0.1667, 0.1667, 0.156], ["Si", 0.3333, 0.5, 0.156], ["Si", 0.5, 0.8333, 0.156], ["Si", 0.5, 0.3333, 0.156], ["Si", 0.6667, 0.6667, 0.156], ["Si", 0.8333, 0.0, 0.156], ["Si", 0.6667, 0.1667, 0.156], ["Si", 0.8333, 0.5, 0.156], ["Si", 0.0, 0.8333, 0.156], ["Si", 0.0, 0.3333, 0.156], ["C", 1.0, 0.5, 0.1689], ["C", 0.1667, 0.8333, 0.1689], ["C", 0.0, 0.0, 0.1689], ["C", 0.1667, 0.3333, 0.1689], ["C", 0.3333, 0.6667, 0.1689], ["C", 0.3333, 0.1667, 0.1689], ["C", 0.5, 0.5, 0.1689], ["C", 0.6667, 0.8333, 0.1689], ["C", 0.5, 1.0, 0.1689], ["C", 0.6667, 0.3333, 0.1689], ["C", 0.8333, 0.6667, 0.1689], ["C", 0.8333, 0.1667, 0.1689], ["Si", 1.0, 0.5, 0.208], ["Si", 0.1667, 0.8333, 0.208], ["Si", 0.0, 0.0, 0.208], ["Si", 0.1667, 0.3333, 0.208], ["Si", 0.3333, 0.6667, 0.208], ["Si", 0.3333, 0.1667, 0.208], ["Si", 0.5, 0.5, 0.208], ["Si", 0.6667, 0.8333, 0.208], ["Si", 0.5, 1.0, 0.208], ["Si", 0.6667, 0.3333, 0.208], ["Si", 0.8333, 0.6667, 0.208], ["Si", 0.8333, 0.1667, 0.208], ["C", 0.1667, 0.6667, 0.221], ["C", 0.3333, 0.0, 0.221], ["C", 0.1667, 0.1667, 0.221], ["C", 0.3333, 0.5, 0.221], ["C", 0.5, 0.8333, 0.221], ["C", 0.5, 0.3333, 0.221], ["C", 0.6667, 0.6667, 0.221], ["C", 0.8333, 0.0, 0.221], ["C", 0.6667, 0.1667, 0.221], ["C", 0.8333, 0.5, 0.221], ["C", 0.0, 0.8333, 0.221], ["C", 0.0, 0.3333, 0.221], ["H", 0.1667, 0.6667, 0.2431], ["H", 0.3333, 0.0, 0.2431], ["H", 0.1667, 0.1667, 0.2431], ["H", 0.3333, 0.5, 0.2431], ["H", 0.5, 0.8333, 0.2431], ["H", 0.5, 0.3333, 0.2431], ["H", 0.6667, 0.6667, 0.2431], ["H", 0.8333, 0.0, 0.2431], ["H", 0.6667, 0.1667, 0.2431], ["H", 0.8333, 0.5, 0.2431], ["H", 0.0, 0.8333, 0.2431], ["H", 0.0, 0.3333, 0.2431], ["O", 0.2781, 0.5929, 0.7699], ["O", 0.2152, 0.3132, 0.7785], ["O", 0.3236, 0.1607, 0.9642], ["Ca", 0.6631, 0.6804, 0.63], ["N", 0.2082, 0.4578, 0.8306], ["O", 0.906, 0.3508, 0.8759], ["Al", 0.8545, 0.1993, 0.8991], ["Ca", 0.6745, 0.9533, 0.9364], ["O", 0.5046, 0.9917, 0.5987], ["Al", 0.0013, 0.7943, 0.7352], ["Al", 0.2112, 0.808, 0.7835], ["O", 0.9901, 0.378, 0.7862], ["Al", 0.0004, 0.9225, 0.8192], ["O", 0.8181, 0.424, 0.6777], ["Ca", 0.2739, 0.7337, 0.7157], ["N", 0.1182, 0.9314, 0.71], ["Al", 0.4375, 0.7463, 0.7827], ["O", 0.8348, 0.5374, 0.9137], ["O", 0.8, 0.0839, 0.7795], ["O", 0.0018, 0.9925, 0.9665], ["Al", 0.1771, 0.4437, 0.7929], ["N", 0.5224, 0.017, 0.9616], ["O", 0.0664, 0.8778, 0.8508], ["Al", 0.7507, 0.7525, 0.7744], ["N", 0.0475, 0.4225, 0.6462], ["O", 0.319, 0.3892, 0.6544], ["N", 0.679, 0.3589, 0.9636], ["Ca", 0.6339, 0.591, 0.9361], ["N", 0.1718, 0.3489, 0.9656], ["Al", 0.8544, 0.6036, 0.6855], ["N", 0.0062, 0.4996, 0.9626], ["Ca", 0.9208, 0.9629, 0.6925], ["Ca", 0.6255, 0.9532, 0.7427], ["O", 0.1797, 0.6782, 0.9152], ["O", 0.3819, 0.073, 0.8368], ["Al", 0.9885, 0.8365, 0.6144], ["Ca", 0.036, 0.7195, 0.89], ["Ca", 0.1836, 0.6729, 0.6288], ["N", 0.2131, 0.7455, 0.8183], ["N", 0.8352, 0.665, 0.6039], ["Ca", 0.2731, 0.273, 0.8238], ["Ca", 0.2295, 0.5224, 0.8912], ["O", 0.4816, 0.4961, 0.9692], ["Al", 0.227, 0.9078, 0.8323], ["Al", 0.0028, 0.3268, 0.9513], ["O", 0.5088, 0.0226, 0.7018], ["O", 0.1561, 0.9434, 0.7974], ["N", 0.0578, 0.6815, 0.6737], ["Al", 0.1265, 0.8761, 0.6741], ["O", 0.4768, 0.7338, 0.8165], ["Ca", 0.0195, 0.4863, 0.7445], ["N", 0.9907, 0.9977, 0.6023], ["Al", 0.5711, 0.9075, 0.6854], ["O", 0.8589, 0.2016, 0.5998], ["Al", 0.0253, 0.3577, 0.6117], ["Al", 0.7068, 0.4615, 0.7418], ["O", 0.5856, 0.749, 0.7646], ["Al", 0.5171, 0.8492, 0.6142], ["Ca", 0.1619, 0.1131, 0.6369], ["Al", 0.3391, 0.5043, 0.9532], ["Ca", 0.4474, 0.4648, 0.7654], ["O", 0.7469, 0.0083, 0.7024], ["Al", 0.6712, 0.198, 0.9495], ["O", 0.7101, 0.5698, 0.7706], ["Al", 0.0173, 0.4941, 0.6773], ["O", 0.8617, 0.6127, 0.7225], ["Ca", 0.6921, 0.4747, 0.8172], ["O", 0.0273, 0.2778, 0.9165], ["Al", 0.8023, 0.2591, 0.7795], ["Ca", 0.3647, 0.1178, 0.7037], ["Ca", 0.4968, 0.551, 0.6929], ["Ca", 0.3441, 0.0025, 0.9369], ["Al", 0.846, 0.5124, 0.9506], ["N", 0.8492, 0.6768, 0.9631], ["O", 0.0584, 0.9164, 0.9158], ["O", 0.4749, 0.3426, 0.8001], ["Ca", 0.4724, 0.1407, 0.7927], ["O", 0.3739, 0.72, 0.8677], ["Ca", 0.8351, 0.037, 0.6306], ["N", 0.7563, 0.3172, 0.7471], ["N", 0.3444, 0.2082, 0.6045], ["Ca", 0.8269, 0.4716, 0.6271], ["O", 0.7177, 0.6317, 0.6727], ["Al", 0.0088, 0.8447, 0.951], ["N", 0.83, 0.1758, 0.9627], ["O", 0.6661, 0.8465, 0.5984], ["Ca", 0.6016, 0.8243, 0.8558], ["N", 0.1137, 0.4435, 0.7026], ["O", 0.1054, 0.7319, 0.7538], ["O", 0.8043, 0.0131, 0.8941], ["O", 0.2917, 0.0227, 0.661], ["O", 0.7078, 0.2683, 0.8085], ["O", 0.8967, 0.8639, 0.7509], ["O", 0.3585, 0.6964, 0.6], ["O", 0.0275, 0.16, 0.6666], ["Ca", 0.1552, 0.1692, 0.9388], ["Ca", 0.957, 0.306, 0.8341], ["Al", 0.1706, 0.6699, 0.9508], ["O", 0.6816, 0.4025, 0.8623], ["Al", 0.1374, 0.3504, 0.6697], ["N", 0.0122, 0.1002, 0.8257], ["O", 0.718, 0.0422, 0.8376], ["O", 0.1508, 0.8334, 0.6019], ["O", 0.6587, 0.3177, 0.6011], ["N", 0.8079, 0.824, 0.8094], ["Al", 0.3055, 0.6573, 0.8343], ["Al", 0.3427, 0.3758, 0.6161], ["Al", 0.7663, 0.3842, 0.8914], ["O", 0.4788, 0.7485, 0.706], ["Ca", 0.4757, 0.132, 0.6276], ["O", 0.4042, 0.8911, 0.7708], ["N", 0.1645, 0.8277, 0.964], ["O", 0.3207, 0.6554, 0.9662], ["N", 0.6911, 0.2066, 0.9108], ["N", 0.1782, 0.3505, 0.6003], ["Al", 0.8149, 0.0061, 0.8131], ["O", 0.3944, 0.5197, 0.9192], ["N", 0.5789, 0.8758, 0.649], ["Ca", 0.7531, 0.2233, 0.703], ["O", 0.9939, 0.8794, 0.6512], ["Ca", 0.9967, 0.0175, 0.8769], ["Ca", 0.0311, 0.106, 0.7685], ["Ca", 0.6056, 0.1623, 0.8525], ["O", 0.5344, 0.4067, 0.7252], ["O", 0.6575, 0.7973, 0.9649], ["O", 0.5002, 0.5174, 0.6007], ["O", 0.0088, 0.5053, 0.5977]]}, "structure_after_r2scan": {"lattice_angstrom": [[9.228, 5.328, 0.0], [-9.228, 5.328, 0.0], [0.0, 0.0, 48.42]], "sites_fractional": [["Si", 0.9996, 0.5022, 0.5635], ["Si", 0.164, 0.8345, 0.5671], ["Si", 0.0003, 0.0025, 0.5675], ["Si", 0.1698, 0.3344, 0.5649], ["Si", 0.3362, 0.669, 0.5654], ["Si", 0.3329, 0.1735, 0.5693], ["Si", 0.5011, 0.5033, 0.5659], ["Si", 0.6701, 0.8364, 0.5641], ["Si", 0.5003, 0.9997, 0.5648], ["Si", 0.6623, 0.3294, 0.5671], ["Si", 0.8307, 0.6629, 0.5675], ["Si", 0.8346, 0.1701, 0.5648], ["C", 0.1689, 0.6702, 0.5534], ["C", 0.3326, 0.0027, 0.5551], ["C", 0.1671, 0.1666, 0.553], ["C", 0.3358, 0.5035, 0.5525], ["C", 0.5011, 0.8343, 0.5521], ["C", 0.5001, 0.3356, 0.5537], ["C", 0.6676, 0.6678, 0.5532], ["C", 0.835, 0.0036, 0.5528], ["C", 0.666, 0.1665, 0.553], ["C", 0.83, 0.4974, 0.5532], ["C", 0.9984, 0.8326, 0.5536], ["C", 0.0014, 0.3356, 0.552], ["Si", 0.1673, 0.6677, 0.514], ["Si", 0.3324, 0.0009, 0.5148], ["Si", 0.167, 0.1661, 0.5144], ["Si", 0.334, 0.5006, 0.5138], ["Si", 0.5001, 0.8333, 0.5134], ["Si", 0.4997, 0.3335, 0.5146], ["Si", 0.667, 0.6664, 0.5141], ["Si", 0.8341, 0.0009, 0.5139], ["Si", 0.6665, 0.1667, 0.5139], ["Si", 0.8319, 0.4994, 0.5141], ["Si", 0.9997, 0.8332, 0.5146], ["Si", 0.0002, 0.3332, 0.5135], ["C", 0.1667, 0.5, 0.5011], ["C", 0.3333, 0.8333, 0.5011], ["C", 0.1667, 1.0, 0.5011], ["C", 0.3333, 0.3333, 0.5011], ["C", 0.5, 0.6667, 0.5011], ["C", 0.5, 0.1667, 0.5011], ["C", 0.6667, 0.5, 0.5011], ["C", 0.8333, 0.8333, 0.5011], ["C", 0.6667, 1.0, 0.5011], ["C", 0.8333, 0.3333, 0.5011], ["C", 0.0, 0.6667, 0.5011], ["C", 0.0, 0.1667, 0.5011], ["Si", 0.1667, 0.5, 0.462], ["Si", 0.3333, 0.8333, 0.462], ["Si", 0.1667, 1.0, 0.462], ["Si", 0.3333, 0.3333, 0.462], ["Si", 0.5, 0.6667, 0.462], ["Si", 0.5, 0.1667, 0.462], ["Si", 0.6667, 0.5, 0.462], ["Si", 0.8333, 0.8333, 0.462], ["Si", 0.6667, 1.0, 0.462], ["Si", 0.8333, 0.3333, 0.462], ["Si", 0.0, 0.6667, 0.462], ["Si", 0.0, 0.1667, 0.462], ["C", 0.1667, 0.6667, 0.4489], ["C", 0.3333, 0.0, 0.4489], ["C", 0.1667, 0.1667, 0.4489], ["C", 0.3333, 0.5, 0.4489], ["C", 0.5, 0.8333, 0.4489], ["C", 0.5, 0.3333, 0.4489], ["C", 0.6667, 0.6667, 0.4489], ["C", 0.8333, 0.0, 0.4489], ["C", 0.6667, 0.1667, 0.4489], ["C", 0.8333, 0.5, 0.4489], ["C", 0.0, 0.8333, 0.4489], ["C", 0.0, 0.3333, 0.4489], ["Si", 0.1667, 0.6667, 0.41], ["Si", 0.3333, 0.0, 0.41], ["Si", 0.1667, 0.1667, 0.41], ["Si", 0.3333, 0.5, 0.41], ["Si", 0.5, 0.8333, 0.41], ["Si", 0.5, 0.3333, 0.41], ["Si", 0.6667, 0.6667, 0.41], ["Si", 0.8333, 0.0, 0.41], ["Si", 0.6667, 0.1667, 0.41], ["Si", 0.8333, 0.5, 0.41], ["Si", 0.0, 0.8333, 0.41], ["Si", 0.0, 0.3333, 0.41], ["C", 1.0, 0.5, 0.3971], ["C", 0.1667, 0.8333, 0.3971], ["C", 0.0, 0.0, 0.3971], ["C", 0.1667, 0.3333, 0.3971], ["C", 0.3333, 0.6667, 0.3971], ["C", 0.3333, 0.1667, 0.3971], ["C", 0.5, 0.5, 0.3971], ["C", 0.6667, 0.8333, 0.3971], ["C", 0.5, 1.0, 0.3971], ["C", 0.6667, 0.3333, 0.3971], ["C", 0.8333, 0.6667, 0.3971], ["C", 0.8333, 0.1667, 0.3971], ["Si", 1.0, 0.5, 0.358], ["Si", 0.1667, 0.8333, 0.358], ["Si", 0.0, 0.0, 0.358], ["Si", 0.1667, 0.3333, 0.358], ["Si", 0.3333, 0.6667, 0.358], ["Si", 0.3333, 0.1667, 0.358], ["Si", 0.5, 0.5, 0.358], ["Si", 0.6667, 0.8333, 0.358], ["Si", 0.5, 1.0, 0.358], ["Si", 0.6667, 0.3333, 0.358], ["Si", 0.8333, 0.6667, 0.358], ["Si", 0.8333, 0.1667, 0.358], ["C", 0.1667, 0.6667, 0.3449], ["C", 0.3333, 0.0, 0.3449], ["C", 0.1667, 0.1667, 0.3449], ["C", 0.3333, 0.5, 0.3449], ["C", 0.5, 0.8333, 0.3449], ["C", 0.5, 0.3333, 0.3449], ["C", 0.6667, 0.6667, 0.3449], ["C", 0.8333, 0.0, 0.3449], ["C", 0.6667, 0.1667, 0.3449], ["C", 0.8333, 0.5, 0.3449], ["C", 0.0, 0.8333, 0.3449], ["C", 0.0, 0.3333, 0.3449], ["H", 0.1667, 0.6667, 0.3228], ["H", 0.3333, 0.0, 0.3228], ["H", 0.1667, 0.1667, 0.3228], ["H", 0.3333, 0.5, 0.3228], ["H", 0.5, 0.8333, 0.3228], ["H", 0.5, 0.3333, 0.3228], ["H", 0.6667, 0.6667, 0.3228], ["H", 0.8333, 0.0, 0.3228], ["H", 0.6667, 0.1667, 0.3228], ["H", 0.8333, 0.5, 0.3228], ["H", 0.0, 0.8333, 0.3228], ["H", 0.0, 0.3333, 0.3228], ["Si", 0.9984, 0.4979, 0.0005], ["Si", 0.1683, 0.8348, 0.0001], ["Si", 0.9973, 0.9976, 0.0008], ["Si", 0.167, 0.3328, 0.001], ["Si", 0.3336, 0.6663, 0.0022], ["Si", 0.3304, 0.1639, 0.9979], ["Si", 0.4986, 0.4962, 0.0029], ["Si", 0.6635, 0.8231, 0.9988], ["Si", 0.503, 0.0004, 0.9977], ["Si", 0.6656, 0.3357, 0.9992], ["Si", 0.8348, 0.6664, 0.9992], ["Si", 0.8292, 0.1633, 0.999], ["C", 0.1659, 0.6658, 0.0131], ["C", 0.3351, 0.0003, 0.012], ["C", 0.1654, 0.1648, 0.0126], ["C", 0.3326, 0.4997, 0.0144], ["C", 0.501, 0.8323, 0.0122], ["C", 0.4967, 0.3286, 0.0129], ["C", 0.6678, 0.6628, 0.0134], ["C", 0.8292, 0.9957, 0.012], ["C", 0.666, 0.1673, 0.0126], ["C", 0.8338, 0.5005, 0.0129], ["C", 0.0, 0.8328, 0.0131], ["C", 0.9982, 0.3309, 0.0129], ["Si", 0.1663, 0.6666, 0.0522], ["Si", 0.3341, 0.0006, 0.0513], ["Si", 0.1667, 0.1661, 0.0518], ["Si", 0.333, 0.4999, 0.0528], ["Si", 0.5006, 0.8338, 0.0516], ["Si", 0.4992, 0.3313, 0.0519], ["Si", 0.6676, 0.6664, 0.0521], ["Si", 0.832, 0.9991, 0.0515], ["Si", 0.6663, 0.1668, 0.0515], ["Si", 0.8332, 0.5, 0.0519], ["Si", 0.9999, 0.833, 0.052], ["Si", 0.999, 0.3326, 0.052], ["C", 0.1667, 0.5, 0.0649], ["C", 0.3333, 0.8333, 0.0649], ["C", 0.1667, 1.0, 0.0649], ["C", 0.3333, 0.3333, 0.0649], ["C", 0.5, 0.6667, 0.0649], ["C", 0.5, 0.1667, 0.0649], ["C", 0.6667, 0.5, 0.0649], ["C", 0.8333, 0.8333, 0.0649], ["C", 0.6667, 1.0, 0.0649], ["C", 0.8333, 0.3333, 0.0649], ["C", 0.0, 0.6667, 0.0649], ["C", 0.0, 0.1667, 0.0649], ["Si", 0.1667, 0.5, 0.104], ["Si", 0.3333, 0.8333, 0.104], ["Si", 0.1667, 1.0, 0.104], ["Si", 0.3333, 0.3333, 0.104], ["Si", 0.5, 0.6667, 0.104], ["Si", 0.5, 0.1667, 0.104], ["Si", 0.6667, 0.5, 0.104], ["Si", 0.8333, 0.8333, 0.104], ["Si", 0.6667, 1.0, 0.104], ["Si", 0.8333, 0.3333, 0.104], ["Si", 0.0, 0.6667, 0.104], ["Si", 0.0, 0.1667, 0.104], ["C", 0.1667, 0.6667, 0.117], ["C", 0.3333, 0.0, 0.117], ["C", 0.1667, 0.1667, 0.117], ["C", 0.3333, 0.5, 0.117], ["C", 0.5, 0.8333, 0.117], ["C", 0.5, 0.3333, 0.117], ["C", 0.6667, 0.6667, 0.117], ["C", 0.8333, 0.0, 0.117], ["C", 0.6667, 0.1667, 0.117], ["C", 0.8333, 0.5, 0.117], ["C", 0.0, 0.8333, 0.117], ["C", 0.0, 0.3333, 0.117], ["Si", 0.1667, 0.6667, 0.156], ["Si", 0.3333, 0.0, 0.156], ["Si", 0.1667, 0.1667, 0.156], ["Si", 0.3333, 0.5, 0.156], ["Si", 0.5, 0.8333, 0.156], ["Si", 0.5, 0.3333, 0.156], ["Si", 0.6667, 0.6667, 0.156], ["Si", 0.8333, 0.0, 0.156], ["Si", 0.6667, 0.1667, 0.156], ["Si", 0.8333, 0.5, 0.156], ["Si", 0.0, 0.8333, 0.156], ["Si", 0.0, 0.3333, 0.156], ["C", 1.0, 0.5, 0.1689], ["C", 0.1667, 0.8333, 0.1689], ["C", 0.0, 0.0, 0.1689], ["C", 0.1667, 0.3333, 0.1689], ["C", 0.3333, 0.6667, 0.1689], ["C", 0.3333, 0.1667, 0.1689], ["C", 0.5, 0.5, 0.1689], ["C", 0.6667, 0.8333, 0.1689], ["C", 0.5, 1.0, 0.1689], ["C", 0.6667, 0.3333, 0.1689], ["C", 0.8333, 0.6667, 0.1689], ["C", 0.8333, 0.1667, 0.1689], ["Si", 1.0, 0.5, 0.208], ["Si", 0.1667, 0.8333, 0.208], ["Si", 0.0, 0.0, 0.208], ["Si", 0.1667, 0.3333, 0.208], ["Si", 0.3333, 0.6667, 0.208], ["Si", 0.3333, 0.1667, 0.208], ["Si", 0.5, 0.5, 0.208], ["Si", 0.6667, 0.8333, 0.208], ["Si", 0.5, 1.0, 0.208], ["Si", 0.6667, 0.3333, 0.208], ["Si", 0.8333, 0.6667, 0.208], ["Si", 0.8333, 0.1667, 0.208], ["C", 0.1667, 0.6667, 0.221], ["C", 0.3333, 0.0, 0.221], ["C", 0.1667, 0.1667, 0.221], ["C", 0.3333, 0.5, 0.221], ["C", 0.5, 0.8333, 0.221], ["C", 0.5, 0.3333, 0.221], ["C", 0.6667, 0.6667, 0.221], ["C", 0.8333, 0.0, 0.221], ["C", 0.6667, 0.1667, 0.221], ["C", 0.8333, 0.5, 0.221], ["C", 0.0, 0.8333, 0.221], ["C", 0.0, 0.3333, 0.221], ["H", 0.1667, 0.6667, 0.2431], ["H", 0.3333, 0.0, 0.2431], ["H", 0.1667, 0.1667, 0.2431], ["H", 0.3333, 0.5, 0.2431], ["H", 0.5, 0.8333, 0.2431], ["H", 0.5, 0.3333, 0.2431], ["H", 0.6667, 0.6667, 0.2431], ["H", 0.8333, 0.0, 0.2431], ["H", 0.6667, 0.1667, 0.2431], ["H", 0.8333, 0.5, 0.2431], ["H", 0.0, 0.8333, 0.2431], ["H", 0.0, 0.3333, 0.2431], ["O", 0.2405, 0.504, 0.7669], ["O", 0.1922, 0.2269, 0.7764], ["O", 0.3152, 0.1559, 0.9639], ["Ca", 0.6567, 0.668, 0.6294], ["N", 0.174, 0.3726, 0.8271], ["O", 0.8743, 0.3125, 0.8725], ["Al", 0.857, 0.1957, 0.9007], ["Ca", 0.6758, 0.9517, 0.9368], ["O", 0.5043, 0.9872, 0.5992], ["Al", 0.9676, 0.7367, 0.7344], ["Al", 0.1716, 0.7359, 0.7814], ["O", 0.9625, 0.2764, 0.7817], ["Al", 0.9654, 0.8457, 0.8183], ["O", 0.7941, 0.3725, 0.6781], ["Ca", 0.2555, 0.6817, 0.7138], ["N", 0.0814, 0.8832, 0.7104], ["Al", 0.3954, 0.6601, 0.7794], ["O", 0.8198, 0.5095, 0.9121], ["O", 0.7452, 0.9986, 0.7807], ["O", 0.9962, 0.9845, 0.9664], ["Al", 0.148, 0.3541, 0.7897], ["N", 0.5207, 0.0108, 0.9626], ["O", 0.0393, 0.8116, 0.85], ["Al", 0.7149, 0.6763, 0.7754], ["N", 0.0366, 0.3979, 0.6455], ["O", 0.3071, 0.3633, 0.654], ["N", 0.6748, 0.3507, 0.9637], ["Ca", 0.6351, 0.5997, 0.9378], ["N", 0.1709, 0.3459, 0.9654], ["Al", 0.8215, 0.5504, 0.6849], ["N", 0.0036, 0.4999, 0.9631], ["Ca", 0.909, 0.9407, 0.6907], ["Ca", 0.5943, 0.8759, 0.742], ["O", 0.1857, 0.6771, 0.9166], ["O", 0.3572, 0.9803, 0.8371], ["Al", 0.9812, 0.8246, 0.6133], ["Ca", 0.0271, 0.6947, 0.8923], ["Ca", 0.1733, 0.6556, 0.6284], ["N", 0.1573, 0.6553, 0.8148], ["N", 0.8281, 0.6558, 0.6029], ["Ca", 0.2386, 0.1861, 0.8214], ["Ca", 0.2148, 0.5055, 0.8958], ["O", 0.4809, 0.4921, 0.9694], ["Al", 0.1929, 0.823, 0.8314], ["Al", 0.0017, 0.3298, 0.9529], ["O", 0.4724, 0.9535, 0.7045], ["O", 0.1263, 0.8719, 0.7973], ["N", 0.0194, 0.6388, 0.6719], ["Al", 0.097, 0.8355, 0.674], ["O", 0.4251, 0.6445, 0.8134], ["Ca", 0.0027, 0.423, 0.7437], ["N", 0.9899, 0.9903, 0.6024], ["Al", 0.5518, 0.8598, 0.6852], ["O", 0.8524, 0.191, 0.5992], ["Al", 0.0178, 0.3453, 0.6105], ["Al", 0.6823, 0.3984, 0.7412], ["O", 0.5498, 0.6671, 0.7635], ["Al", 0.5134, 0.8411, 0.6139], ["Ca", 0.1598, 0.0922, 0.6377], ["Al", 0.3397, 0.5022, 0.9538], ["Ca", 0.4214, 0.3819, 0.7649], ["O", 0.7247, 0.9632, 0.7037], ["Al", 0.6686, 0.1894, 0.9507], ["O", 0.6777, 0.4952, 0.7711], ["Al", 0.9934, 0.4559, 0.6765], ["O", 0.8224, 0.558, 0.7216], ["Ca", 0.6622, 0.3997, 0.8173], ["O", 0.0272, 0.3006, 0.9174], ["Al", 0.7719, 0.1846, 0.7787], ["Ca", 0.3363, 0.0602, 0.7062], ["Ca", 0.4746, 0.4926, 0.6915], ["Ca", 0.3454, 0.0014, 0.9378], ["Al", 0.8384, 0.5017, 0.95], ["N", 0.847, 0.6687, 0.9627], ["O", 0.0435, 0.8936, 0.9151], ["O", 0.4466, 0.2559, 0.7999], ["Ca", 0.4516, 0.0572, 0.7945], ["O", 0.3212, 0.6527, 0.8627], ["Ca", 0.8334, 0.027, 0.6293], ["N", 0.7341, 0.2573, 0.7474], ["N", 0.3383, 0.1959, 0.6046], ["Ca", 0.8199, 0.4658, 0.6267], ["O", 0.6863, 0.5693, 0.6691], ["Al", 0.0054, 0.8377, 0.9512], ["N", 0.8311, 0.1732, 0.9632], ["O", 0.663, 0.8401, 0.5983], ["Ca", 0.5431, 0.7177, 0.8513], ["N", 0.1065, 0.4224, 0.701], ["O", 0.0725, 0.6674, 0.7509], ["O", 0.8353, 0.0223, 0.8987], ["O", 0.2704, 0.9823, 0.6626], ["O", 0.6943, 0.2002, 0.8099], ["O", 0.8649, 0.7955, 0.754], ["O", 0.3536, 0.6912, 0.6], ["O", 0.0194, 0.1378, 0.6667], ["Ca", 0.1377, 0.1586, 0.9384], ["Ca", 0.9274, 0.2356, 0.8334], ["Al", 0.1712, 0.669, 0.9522], ["O", 0.6303, 0.3355, 0.8626], ["Al", 0.1277, 0.3281, 0.6683], ["N", 0.9735, 0.0231, 0.8231], ["O", 0.6784, 0.9493, 0.8409], ["O", 0.1453, 0.8231, 0.602], ["O", 0.6537, 0.3107, 0.6008], ["N", 0.7662, 0.7419, 0.8112], ["Al", 0.2515, 0.5698, 0.8307], ["Al", 0.3348, 0.3618, 0.6155], ["Al", 0.7379, 0.3484, 0.8906], ["O", 0.4641, 0.6936, 0.7037], ["Ca", 0.4766, 0.1296, 0.6273], ["O", 0.3635, 0.8068, 0.7689], ["N", 0.1633, 0.8264, 0.9643], ["O", 0.3195, 0.6519, 0.9668], ["N", 0.6812, 0.1815, 0.912], ["N", 0.175, 0.3451, 0.5998], ["Al", 0.7728, 0.9247, 0.814], ["O", 0.4011, 0.5296, 0.9199], ["N", 0.5755, 0.8606, 0.6488], ["Ca", 0.7096, 0.1658, 0.7028], ["O", 0.9756, 0.856, 0.6507], ["Ca", 0.9596, 0.957, 0.8749], ["Ca", 0.9839, 0.0375, 0.769], ["Ca", 0.5848, 0.0945, 0.8553], ["O", 0.5083, 0.3328, 0.7242], ["O", 0.6564, 0.7947, 0.9654], ["O", 0.4921, 0.5072, 0.6006], ["O", 0.003, 0.4963, 0.5978]]}, "definitions": "The barrier for holes is the channel's valence edge less the insulator's, and that for electrons is the insulator's conduction edge less the channel's. By our own rule, the glass's valence edge passes over one filled level for every 20 anions, which in oxides usually puts it 0.2 to 0.7 eV under the highest, and with nitrogen can put it further. Its conduction edge passes over up to as many empty levels that are spread over fewer than ten atoms.", "run_times": ["r²SCAN and HSE06 on the channel's crystal (8 atoms): 8 s on 16 vCPUs (Intel Xeon).", "melt, quench and vibrations of the glass with PET-MAD, 6 runs (121 atoms): 930 to 2,177 s each on 4 vCPUs (AMD EPYC, Intel Xeon).", "r²SCAN relaxation of the glass in the DFT code, 6 runs (121 atoms): 100 to 358 s each on 16 vCPUs (AMD EPYC, Intel Xeon).", "levels of the glass in the DFT code, once with HSE06 and twice with dielectric-dependent PBE0, 6 runs (121 atoms): 218 to 533 s each on 16 vCPUs (AMD EPYC, Intel Xeon).", "melt and quench of the insulator on the channel with PET-MAD, 10 runs (295 atoms): 823 to 1,951 s each on 16 vCPUs (AMD EPYC, Intel Xeon).", "r²SCAN relaxation of the stack in the DFT code, 10 runs (391 atoms): 175 to 945 s each on 16 vCPUs (AMD EPYC, Intel Xeon)."]}